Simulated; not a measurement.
{"fragment": "BH2", "formula": "BH2", "covered_by": "(Cp)*, 4 in the cell, or 2.3 a nm²", "abbreviations": {"Cp": "cyclopentadienyl, C5H5"}, "face": "Mo(110)", "about": "Part of a network of reactions for the thermal atomic layer deposition of Mo on itself. The slab was cut from the crystal at rev-vdW-DF2's lattice (a = 3.149 Å), and is 6.7 Å thick, with its lowest 50% of atoms held. In rev-vdW-DF2's tests of this slab with Cl, CO and an adatom, a finer k-mesh than the energies' moved an energy of adsorption by up to 0.03 eV (1.5%), a wider cell (where the site was the same) by 0.02 eV (0.8%), and more held layers by 0.02 eV (0.9%), where the percentages are of those energies' mean size. ", "method": "Plane-wave PAW DFT in our DFT code. rev-vdW-DF2 made the structures and vibrations, from starts that learned potentials proposed, and r²SCAN+rVV10, optB88-vdW and RPBE are single points on those structures. optB88-vdW is close kin to rev-vdW-DF2, so their agreement shows little. RPBE has no dispersion, so it binds large fragments too weakly, to the slab and to each other. A star marks what is adsorbed. Energies are electronic, with no zero-point energy unless they say so. PET-MAD ran with D3 dispersion. The slab is Mo100, with its lowest 50 atoms held, in a cell of 1.75 nm² by 22.5 Å, with a dipole correction. Its k-mesh is 2×2 shifted for structures and 3×3 for energies, which are extrapolated from a Gaussian smearing of 0.2 eV. Each energy had a search for lower electronic states. rev-vdW-DF2's also tested for a magnet, and the other methods have spin only where it found one. In a bond or a structure the slab's atoms are marked (s) and the layer's (l), and z is from the slab's highest atom under the layer alone. Atoms count as bonded within 1.22 times the sum of their covalent radii plus 0.1 Å, and hollows of different stacking aren't told apart. Wavenumbers are with the slab held still, so by the reduced mass the stretch of a bond to one of its atoms is too low, by up to about half where that atom is much the lighter. The layer is held still too, so the stretch of a heavy atom's bond to one of its light atoms can be several times too low. The layer's copies are spectators, and whatever the equation names is added to them. Every structure has that same count, which stay whole on the slab but are arranged anew, and its energy is taken against the layer alone, as its own search arranged it, which needn't be the lowest way. What is added can squeeze the spectators into the rest of a small cell, which can cost more than on a wide face at this coverage. Only a metal atom that is added, bare or in a complex, may bond to spectators, and not if one of its ligands is their like. Any other bond to one counts as another species, and so as another step. Whether such a layer would form, or last at a process's temperature, isn't tested here.", "the_layer_alone_in_rev-vdW-DF2": {"copies_by_their_bonds": {"C to 1 Mo; C to 2 Mo (×4)": 4}}, "known_errors": ["Against 9 binding energies of H, O and small molecules on Ru, Rh and Ir, derived from measurements, the mean absolute error was 0.33 eV (29% of the mean size) in rev-vdW-DF2, 0.49 (43%) in r²SCAN+rVV10, 0.33 (29%) in optB88-vdW and 0.29 (25%) in RPBE. In rev-vdW-DF2, all of them were too strong. RPBE's error is mostly that of NH₃ and two alkanes, which it binds too weakly or not at all. In rev-vdW-DF2, 7 differences between them of over 0.2 eV (0.61 on average) were 25% off, and 100% had the right sign. So rev-vdW-DF2 missed our pass mark (0.2 eV and 25%, with differences under 50% off and 85% right in sign). Trends between faces are barely tested. No measured case had a halogen, a precursor or a large ligand, or was on Mo or a compound.", "That check is of clean faces. Among spectators only two values were checked, water's binding among O on Ru and CO's barrier to burning among O on Rh (with 0.44 of a layer, against the measured 0.5), and the mean absolute error was 0.18 eV (20% of the mean size) in rev-vdW-DF2, 0.33 (37%) in r²SCAN+rVV10, 0.18 (21%) in optB88-vdW and 0.27 (30%) in RPBE. These are too few for a pass.", "A lower arrangement may exist. A fragment that is no step's reactant has seldom had such a start.", "Of 161 random states and tops on covered faces, a search twice as long from another seed found one lower by over 0.1 eV for 29 (18%), by 1.12 eV at most, and only a higher one for 25. It found one for 1 of the 2 that had none.", "In 14 random cases with no spin in the narrower cells, VASP's r²SCAN+rVV10 gave the saddles' heights over their two ends within 0.008 eV of this program's on average (1.0% of their mean size), and 0.04 eV at worst."], "search": "The learned potential PET-MAD relaxed 69 starts, and then 32 changes to the lowest. Some were set aside, as a spectator broke up (7 starts); it bonded to a spectator (4 starts). Another learned potential relaxed the lowest again. DFT relaxed 4 of the proposed structures.", "reaction": "BH3(g) → BH2* + 0.5 H2(g)", "its_energy_eV": {"covered": {"rev-vdW-DF2": -2.53, "r²SCAN+rVV10": -2.77, "optB88-vdW": -2.39, "RPBE": -1.89, "range": "0.88 eV, 37% of their mean size (0.38 eV without RPBE)", "signs": "agree"}, "clean": {"rev-vdW-DF2": -2.46, "r²SCAN+rVV10": -2.66, "optB88-vdW": -2.31, "RPBE": -2.05}}, "rise_from_the_clean_face_eV": {"rev-vdW-DF2": -0.06, "r²SCAN+rVV10": -0.12, "optB88-vdW": -0.08, "RPBE": 0.17, "range": "0.29 eV, 270% of their mean size (0.06 eV without RPBE)", "signs": "differ, but only by RPBE's"}, "in_rev-vdW-DF2": {"bonded": "B to 4 Mo; H to 1 Mo", "bonded_on_the_clean_face": "B to 4 Mo; H to 1 Mo (×2)", "bonds_to_the_slab_Å": {"B1–Mo(s)": [2.15, 2.17, 2.65, 2.65], "H2–Mo(s)": [2.11]}, "own_bonds_Å": {"B1–H2": 1.25, "B1–H3": 1.24}, "bader_charge_e": -0.76, "bader_charges_e": {"B1": 0.34, "H2": -0.54, "H3": -0.55}, "work_function_eV": {"the_layer_alone": 3.47, "with_it": 3.62}, "wavenumbers_cm-1": "214 301 463 485 522 548 1016 2155 2283", "to_the_nearest_spectators_Å": ["H3–H(l) 2.56", "H2–H(l) 2.57", "B1–H(l) 2.79"], "structure_Å": "B1 0.00 0.00 1.38; H2 0.63 0.90 1.98; H3 -0.61 -0.88 2.01; Mo(s) -0.87 -1.32 -0.11; Mo(s) -1.79 1.24 -0.14; Mo(s) 1.85 -1.29 -0.01; Mo(s) 0.95 1.28 -0.07; H(l) -3.06 -0.54 2.66; H(l) -1.11 2.74 2.46; H(l) 1.23 -2.24 2.52"}, "notes": ["Some of the clean face's values are from a cell of another width."], "run_times": ["a search for a fragment's layers with the learned potential PET-MAD (190 atoms): 2,971 s on 16 vCPUs (AMD EPYC).", "anneals by molecular dynamics, and relaxations with a learned potential, and not DFT (140 atoms): 164 s on one shared H100.", "relaxations with a learned potential, and not DFT, 2 runs (140 to 143 atoms): 1 to 2 s each on one shared H100.", "rev-vdW-DF2 relaxation of a slab in our DFT code, 8 runs (140 to 143 atoms): 162 to 640 s each on 16 vCPUs (AMD EPYC, Intel Xeon).", "rev-vdW-DF2 single point on a slab in our DFT code, with a search for lower electronic states, 4 runs (140 to 143 atoms): 57 to 674 s each on 16 vCPUs (AMD EPYC, Intel Xeon).", "a search for a fragment's poses with the learned potential PET-MAD (103 atoms): 173 s on 16 vCPUs (Intel Xeon).", "a search for a fragment's poses among spectators with the learned potential PET-MAD (143 atoms): 326 s on 16 vCPUs (AMD EPYC).", "r²SCAN+rVV10 single point on a slab in our DFT code, with a search for lower electronic states, 2 runs (140 to 143 atoms): 611 to 674 s each on 16 vCPUs (Intel Xeon).", "optB88-vdW single point on a slab in our DFT code, with a search for lower electronic states, 2 runs (140 to 143 atoms): 139 to 209 s each on 16 vCPUs (AMD EPYC, Intel Xeon).", "RPBE single point on a slab in our DFT code, with a search for lower electronic states, 2 runs (140 to 143 atoms): 92 to 93 s each on 16 vCPUs (AMD EPYC).", "rev-vdW-DF2 force constants of an adsorbate by finite differences in our DFT code (143 atoms): 563 s on 16 vCPUs (AMD EPYC)."]}